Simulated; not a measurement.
{"formula": "NdRh3C", "space_group": "Pm-3m", "property": "surface energy and work function", "of": {"face": "(1 1 1)", "termination": "half a plane of C, with NdRh3 at 1.21 Å beneath it as cut"}, "method": {"name": "r²SCAN on a slab", "program": "our DFT code", "known_error": "In our r²SCAN tests, work functions were 0.2 eV too low on average and up to 0.7 (37 faces of 16 crystals), and five elements' mean surface energies within 21% of measurement; compounds' are untested."}, "notes": ["The surface stress is rough: in our test on one face of a metal, it went from 0.8 to 1.9 N/m with the mesh and the thickness.", "The cut leaves half of one plane on each side, and a face that ends in a whole plane can have very different values.", "The cut breaks 19.6 Nd–Rh (2.97 Å), 19.6 Rh–Rh (2.97 Å) and 9.8 Rh–C (2.10 Å) bonds per nm², for the two new faces together.", "The slab is bare and stoichiometric. A learned potential (PET-OMat) chose its cut and starting positions, from which r²SCAN relaxed it. A reconstruction may have been missed, and no other thickness was tried.", "The remaining notes are on the crystal's structure and ground state.", "Nd is calculated as trivalent, with its 4f electrons held in the core, so their moment and levels are left out. Its PAW file is pslibrary's, regenerated with an added f projector that was set by agreement with VASP."], "structure": {"cell": {"a": 4.204}, "sites": [["Nd", "1a", 0, 0, 0], ["Rh", "3c", 0, 0.5, 0.5], ["C", "1b", 0.5, 0.5, 0.5]], "relaxed_in": "r²SCAN", "starting_structure": "a calculated one from the Materials Project", "slab": {"atoms": 60, "thickness_A": 14.6, "surface_cell": {"a": 5.95, "b": 10.3, "gamma": 90.0}}}, "values": {"surface_energy_J_per_m2": 1.62, "work_function_eV": 4.07, "tensile_surface_stress_averaged_over_directions_N_per_m": 2.1, "outer_atoms_move_out_from_slab_middle_A": {"C": -0.42}}, "ground_state": {"method": "r²SCAN", "program": "our DFT code", "energy_above_hull_meV_per_atom": 0, "magnetic_order_without_4f_moments": "none"}, "notes_on_the_results": {"notes": ["Another cut of this face gives 1.69 J/m², as the mean of its two sides."]}, "run_times": {"this_property": ["The learned potential PET-OMat, first guess at the structure, which DFT may not use (5 atoms): 12 s on 4 vCPUs (AMD EPYC).", "The learned potential PET-OMat, screening and relaxations of candidate slabs, 3 runs (at most 112 atoms): from 25 s (1 face) to 1.7 min (7 faces) on 16 vCPUs, summing to 2.8 min.", "Our DFT code, r²SCAN relaxation in a fixed cell, 4 runs (cell with vacuum): from 29 s (20 atoms, 81 k-points, 6 steps) to 1.7 min (60 atoms, 28 k-points, 7 steps) on 16 vCPUs (AMD EPYC), summing to 4.0 min.", "Our DFT code, r²SCAN single point, 6 runs: from 20 s (10 atoms, 1,540 k-points) to 2.0 min (60 atoms, 60 k-points, cell with vacuum) on 16 vCPUs (AMD EPYC), summing to 5.5 min.", "Our DFT code, r²SCAN single point, 2 runs (5 atoms): 16 s (2,704 k-points) and 40 s (2,700 k-points) on 4 vCPUs (AMD EPYC).", "Together these used 3.4 vCPU-hours.", "These runs were for 4 cuts of its faces together."]}}